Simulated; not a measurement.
{"formula": "CaZr4Se8", "space_group": "R-3m", "property": "optical response and colour of a metal", "method": {"name": "r²SCAN+rVV10", "program": "dft", "known_error": "In our tests on 21 metals, its reflectance near 633 nm missed the measured one by 4 percentage points in the median, but by 19 to 28 in copper, TiN and AuAl₂, and in an earlier test by 38 in VN."}, "notes": ["The spectrum is that of independent particles, without local fields or spin–orbit coupling. The free electrons' damping isn't calculated, but taken as 0.1 eV. The transitions between bands are smeared by 0.1 eV, and their lifetimes, which would smooth peaks and dips, are left out.", "A reflectance is a flat surface's at normal incidence, and the colour is that of its mirror reflection in daylight. They and ε are means over polarisations. The film is free-standing and has that mean ε, and the sunlight is AM1.5G. The sphere is far smaller than the wavelength, and a value for a range is a mean over photon energy.", "The lowest plasmon is taken as the first energy at which ε₁ rises through zero with an ε₂ under 2, or under 5 if that zero is sharp. The strongest peak of energy loss can lie far higher."], "structure": {"cell": {"a": 7.549, "c": 20.448}, "sites": [["Ca", "3a", 0, 0, 0], ["Zr", "3b", 0, 0, 0.5], ["Zr", "9d", 0.5, 0, 0.5], ["Se", "6c", 0, 0, 0.2442], ["Se", "18h", 0.1636, 0.8364, 0.579]], "relaxed_in": "r²SCAN+rVV10", "starting_structure": "a calculated one from the Alexandria database"}, "values": {"unscreened_plasma_energy_of_free_electrons_eV": 2.97, "least_unscreened_plasma_energy_over_polarisations_eV": 1.33, "polarisation_of_plasmon_and_onset": "across c", "lowest_plasmon_eV": 1.18, "interband_onset_eV": null, "width_of_clear_window_above_plasmon_eV": 0.45, "reflectance_percent": {"450 nm": 26, "550 nm": 40, "633 nm": 32, "650 nm": 31}, "permittivity_at_633_nm": {"ε1": 10, "ε2": 5.7}, "interband_ε2": {"0.5 eV": 4.1, "0.75 eV": 0.62, "1 eV": 0.16, "1.25 eV": 0.07, "1.5 eV": 0.1, "2 eV": 6.1, "3 eV": 3.5, "5 eV": 8.8}, "colour_CIELAB": {"L*": 67, "a*": -11, "b*": 14, "C*": 18}, "sunlight_absorbed_by_an_opaque_piece_percent": 67, "daylight_through_a_10_nm_film_percent": 43, "width_of_hyperbolic_range_eV": 0.58, "absorption_of_a_small_sphere_in_water_um2_per_um3": {"400 to 700 nm": 15, "700 to 1350 nm": 8.6}, "mean_interband_ε2_from_800_to_2500_nm": 0.55}, "ground_state": {"method": "r²SCAN+rVV10", "program": "dft", "energy_above_hull_meV_per_atom": 7, "magnetic_order": "none"}, "notes_on_the_results": {"notes": ["The free electrons' plasma energy is 2.97 eV (3.5 across c and 1.3 along c). The plasmon is given for light polarised across c, where the crystal conducts best. With the transitions between bands, the lowest plasmon lies at 1.18 eV, where that polarisation's ε₁ rises through zero and ε₂, with the free electrons' part, is 0.80. By axis, the lowest plasmons are: 1.18 eV across c and 0.50 eV along c.", "Up to 8 eV, the mean ε₂ of the transitions between bands has local peaks of 11 at 2.2 eV and 10 at 5.4 eV. For light polarised across c, the ε₂ of the transitions between bands is already over 1 at 0.3 eV, the lowest energy that is looked at, so no onset is given. But it falls under 1 higher up. Counting only energies below 5 eV, it stays there longest from 0.73 eV, and that stretch ends at 1.63 eV. It stays under 1 from the plasmon up to 1.63 eV, which is a clear window of 0.45 eV.", "At 633 nm, depending on the polarisation, it reflects 35% across c and 25% along c, a contrast of 10 points.", "Between 0.5 and 5 eV, a small sphere of it in water absorbs with its most prominent peak at 1.05 eV, where its cross-section for each volume is 60 μm² per μm³ and ε is −3.3 + 1.2i for the polarisation that absorbs most. The sphere's plasmon needs ε₁ near −3.5 and a small ε₂.", "From 0.56 eV to 1.14 eV the crystal is hyperbolic: ε₁ is negative for one polarisation and positive for another, and in both larger in size than ε₂. The loss matters least at 0.76 eV, where ε is −16 + 3.6i across c and 4.2 + 0.56i along c. Its lower end is set by the positive ε₁, and just beyond it ε is 1.1 + 1.4i along c. Its upper end is set by the negative ε₁, and just beyond it ε is −0.76 + 0.88i across c."]}, "run_times": {"this_property": ["r²SCAN+rVV10 single point with independent-particle optics (13 atoms, 6×6×6 k-mesh, 213 bands, k·p interpolation between the k-points): 60 s on 16 vCPUs (Intel Xeon)."]}}